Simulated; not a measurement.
{"material": "amorphous SiO₂/largely crystalline HfO₂ with an oxide layer of Ga, at 3.6×10¹⁴ cations/cm²", "family": "thinner and thicker dipole layers between amorphous silica and largely crystalline hafnia", "design": {"dopant": "Ga", "codopant": null, "share": 50, "cations": 4}, "added_cations_1e14_per_cm2": {"Ga": 3.63}, "method": "Learned potentials made this structure. NEP89 quenched the two films, and PET-MAD relaxed them, and then, with every mass set to 25 u, melted the middle of the stack at 5000 K, held it at 3200 K for 4.5 ps, cooled it to 1400 K in 9 ps and then to 100 K, and relaxed it. r²SCAN at 500 eV (PAW, Γ point, dipole correction) then relaxed it for up to 12 steps, towards 0.12 eV/Å. Atoms tagged 0 stayed where the potentials put them, and those tagged 2 moved as one body. The undoped stacks' and crystalline oxides' values were calculated beforehand in the DFT code, with the same PAW files. A threshold shift is the vacuum step of a blank, which is the same stack with a layer of HfO₂, less this stack's. The blank's layer has as many cations as this one. What HSE06 adds to the blank is taken from a blank with eight. No cell was tested for whether bonds still join the silica to the hafnia.", "check_against_measurements": "At this dose the method failed its check. With La, Al and Y, mean shifts from the blank were 0.165 V off, where predicting no shift gives 0.166, though the three came out in the measured order. From the stack with no layer, which wasn't the check's zero, they were 0.05 V off. The measured values were interpolated or scaled from other doses, and the other elements and quantities are unchecked at this one. No measured shift was compared for Ga.", "limits": "There is no silicon channel, gate metal or fixed charge, and the layer was put at the interface by hand. The potentials have no explicit long-range electrostatics. PET-MAD's energies favour large dipoles more than r²SCAN's do, so it probably exaggerates differences between layers. The slab's free faces can set its gap. The melt's height is fixed by an assumed volume for each oxide, which the added thickness mostly repeats.", "note": "This is one small glass. Its step scatters from glass to glass by 0.6 to 1.2 V, depending on the layer, so only the mean of many is a prediction. A state's shares are as the DFT code divides it among the atoms, and another division would give other shares.", "zero_of_the_shifts": "The blank only adds HfO₂ to HfO₂, which should shift nothing, yet its vacuum step lies 0.21 ± 0.05 V from that of the stack with no layer, for an unknown cause. So the zero of these shifts is unsure by about that much, and those from the blank were mostly more negative than the measured ones.", "threshold_shift_of_all_cells_V": {"mean": 0.1, "standard_error": 0.074, "cells": 126, "mean_from_the_stack_with_no_layer": 0.311}, "r2SCAN": {"vacuum_step_hafnia_less_silica_eV": -1.971, "slab_gap_eV": 4.12, "highest_filled_state_shares": {"O": 0.95, "Si": 0.01, "Hf": 0.03, "Ga": 0.02}, "lowest_empty_state_shares": {"O": 0.42, "Si": 0.02, "Hf": 0.49, "Ga": 0.08}, "threshold_shift_V": 1.307, "largest_force_left_eV_per_angstrom": 0.099, "dopants": {"Ga": {"effective_coordination_number": 3.64, "oxygen_bond_angstrom": 1.84, "share_of_its_oxygens_on_Si": 0.56, "share_of_its_oxygens_on_Hf": 0.62}}, "Si_O_Si_bridges": 39, "oxygens_on_one_Si": 18, "O_O_bonds": 0}, "structure_from_the_learned_potentials": {"cell_angstrom": [10.5, 10.5, 28.0], "elements": "O O O O O O O O O Si O O Si Si O Si Si Si O O O O O O O Si O O O O O Si O O O O O O O O O O Si Si Si O Si O O O Si O O O Si Si O O Si Si Si O Si O Si Si O O Si O Si Si O Hf O O Hf Hf Hf O O Hf Hf O O O O Hf O O O O Hf Hf Hf Hf Hf O O O O Hf Hf O O O Hf O Hf O O O Hf Hf O O Hf O O Hf O Hf O O O Hf Hf O O O O O O Hf O O O O O O O O O O O Ga O Ga O O O Ga O Ga", "tags": "0110111011010100010100100010011100100001110011011111110100010000010011112111221212211112112211111122211222221222112122222212122111112212221211111111111111", "positions_angstrom": [[2.528, 2.356, 7.985], [6.463, 8.249, 10.69], [10.34, 8.779, 10.844], [9.384, 2.866, 5.712], [4.041, 5.045, 14.677], [2.984, 3.335, 12.929], [3.483, 0.141, 18.663], [5.701, 1.542, 8.37], [4.767, 2.218, 11.005], [2.538, 8.702, 9.567], [9.777, 0.232, 5.981], [1.424, 0.112, 11.999], [1.121, 2.605, 8.759], [2.62, 4.036, 14.363], [4.651, 5.591, 5.442], [5.046, 5.304, 8.596], [5.757, 1.38, 6.757], [10.387, 9.93, 9.693], [10.267, 6.33, 7.797], [9.92, 0.769, 10.464], [6.161, 8.542, 8.099], [0.676, 4.146, 8.602], [5.514, 9.663, 13.115], [8.3, 8.687, 6.43], [2.06, 7.514, 8.582], [2.782, 2.344, 6.366], [2.646, 3.258, 15.807], [6.246, 7.569, 5.656], [6.214, 5.723, 7.564], [2.364, 8.259, 11.139], [1.494, 9.942, 9.256], [1.128, 9.003, 11.845], [2.756, 3.814, 5.678], [6.211, 10.37, 6.282], [5.362, 4.316, 12.569], [10.495, 1.789, 7.917], [9.468, 9.701, 8.436], [2.093, 6.323, 6.273], [4.251, 1.66, 6.144], [4.091, 9.094, 9.444], [1.387, 2.308, 10.33], [8.198, 4.056, 12.646], [6.706, 8.83, 6.602], [8.045, 3.649, 6.298], [3.485, 9.16, 17.956], [6.205, 6.715, 13.644], [3.29, 5.213, 6.26], [8.46, 8.477, 13.254], [10.431, 2.246, 12.592], [4.828, 6.612, 9.513], [5.537, 5.19, 13.923], [5.539, 4.044, 9.427], [7.339, 2.432, 10.273], [0.686, 8.404, 13.26], [1.117, 7.121, 7.311], [4.521, 2.869, 12.494], [1.428, 1.684, 5.717], [7.371, 4.934, 5.47], [9.78, 4.975, 8.563], [0.592, 1.404, 11.42], [6.162, 5.963, 5.959], [6.855, 2.518, 6.322], [9.676, 9.382, 6.865], [8.59, 4.231, 7.738], [10.389, 1.69, 6.285], [5.423, 8.137, 9.469], [3.717, 4.89, 7.791], [0.492, 8.458, 6.62], [8.357, 4.351, 14.181], [9.181, 5.073, 10.065], [5.808, 2.476, 9.738], [9.869, 8.989, 13.996], [3.543, 9.102, 22.558], [3.753, 4.47, 17.087], [9.243, 3.206, 15.002], [5.799, 0.677, 16.61], [1.794, 2.701, 22.128], [1.795, 7.95, 22.125], [0.134, 4.414, 16.242], [7.046, 6.661, 22.494], [5.471, 3.385, 16.932], [3.544, 5.286, 21.027], [5.295, 7.949, 22.126], [1.518, 0.596, 16.652], [8.814, 0.046, 17.066], [3.503, 2.738, 18.314], [7.399, 2.839, 18.245], [0.048, 0.036, 21.027], [1.731, 5.534, 16.936], [0.083, 2.804, 17.667], [0.042, 3.852, 22.551], [5.293, 9.416, 20.738], [1.765, 1.65, 18.236], [5.477, 1.823, 18.215], [5.379, 7.035, 18.536], [0.18, 9.644, 16.862], [7.853, 7.34, 14.947], [7.024, 8.196, 18.954], [0.045, 6.662, 22.494], [3.546, 1.412, 22.5], [1.795, 4.165, 20.736], [6.965, 9.474, 17.309], [6.091, 0.464, 14.453], [8.797, 9.42, 20.734], [1.797, 1.439, 20.546], [8.798, 6.691, 20.54], [8.794, 2.699, 22.121], [0.045, 9.104, 22.552], [8.891, 1.538, 18.439], [7.042, 3.85, 22.547], [5.291, 1.437, 20.54], [7.046, 1.41, 22.491], [8.789, 6.693, 18.464], [1.673, 6.866, 18.456], [5.294, 6.688, 20.542], [9.088, 5.734, 14.569], [5.293, 2.7, 22.121], [8.794, 4.169, 20.733], [8.8, 1.44, 20.538], [0.044, 5.285, 21.026], [1.797, 6.687, 20.542], [7.045, 0.034, 21.025], [0.156, 0.339, 18.862], [3.545, 3.853, 22.554], [7.719, 1.192, 13.814], [7.044, 5.286, 21.026], [3.545, 0.035, 21.031], [10.365, 8.037, 18.145], [7.718, 7.436, 16.874], [5.355, 5.843, 16.933], [3.526, 5.515, 18.851], [6.992, 5.548, 18.914], [1.797, 9.414, 20.734], [8.796, 7.952, 22.122], [7.033, 0.42, 18.893], [3.544, 6.66, 22.498], [0.045, 1.411, 22.498], [5.292, 4.167, 20.731], [3.494, 7.983, 19.076], [7.045, 9.102, 22.551], [6.806, 4.552, 14.83], [1.145, 4.666, 14.44], [0.054, 5.641, 18.964], [10.166, 10.496, 14.531], [4.955, 1.91, 13.689], [6.963, 4.485, 17.303], [6.968, 9.193, 15.304], [6.51, 8.386, 12.452], [9.789, 8.245, 15.447], [4.939, 8.78, 17.299], [8.813, 5.053, 17.08], [8.249, 3.814, 10.908], [2.135, 8.643, 17.177], [9.436, 1.606, 13.96]]}, "structure_after_r2SCAN": {"cell_angstrom": [10.5, 10.5, 28.0], "elements": "O O O O O O O O O Si O O Si Si O Si Si Si O O O O O O O Si O O O O O Si O O O O O O O O O O Si Si Si O Si O O O Si O O O Si Si O O Si Si Si O Si O Si Si O O Si O Si Si O Hf O O Hf Hf Hf O O Hf Hf O O O O Hf O O O O Hf Hf Hf Hf Hf O O O O Hf Hf O O O Hf O Hf O O O Hf Hf O O Hf O O Hf O Hf O O O Hf Hf O O O O O O Hf O O O O O O O O O O O Ga O Ga O O O Ga O Ga", "tags": "0110111011010100010100100010011100100001110011011111110100010000010011112111221212211112112211111122211222221222112122222212122111112212221211111111111111", "positions_angstrom": [[2.528, 2.356, 7.985], [6.433, 8.264, 10.685], [10.332, 8.784, 10.83], [9.384, 2.866, 5.712], [3.915, 4.967, 14.644], [2.878, 3.258, 12.876], [3.333, -0.01, 18.657], [5.701, 1.542, 8.37], [4.713, 2.198, 10.962], [2.527, 8.708, 9.568], [9.777, 0.232, 5.981], [1.381, 0.123, 12.012], [1.121, 2.605, 8.759], [2.519, 3.921, 14.326], [4.651, 5.591, 5.442], [5.046, 5.304, 8.596], [5.757, 1.38, 6.757], [10.387, 9.935, 9.686], [10.267, 6.33, 7.797], [9.902, 0.769, 10.449], [6.161, 8.542, 8.099], [0.676, 4.146, 8.602], [5.36, 9.611, 13.088], [8.3, 8.687, 6.43], [2.06, 7.514, 8.582], [2.782, 2.344, 6.366], [2.604, 3.108, 15.746], [6.246, 7.569, 5.656], [6.214, 5.723, 7.564], [2.352, 8.285, 11.146], [1.491, 9.951, 9.251], [1.101, 9.011, 11.849], [2.756, 3.814, 5.678], [6.211, 10.37, 6.282], [5.232, 4.304, 12.519], [10.495, 1.789, 7.917], [9.468, 9.701, 8.436], [2.093, 6.323, 6.273], [4.251, 1.66, 6.144], [4.078, 9.097, 9.426], [1.373, 2.304, 10.331], [8.076, 4.0, 12.617], [6.706, 8.83, 6.602], [8.045, 3.649, 6.298], [3.352, 9.015, 17.94], [6.072, 6.676, 13.629], [3.29, 5.213, 6.26], [8.361, 8.435, 13.21], [10.331, 2.259, 12.551], [4.821, 6.613, 9.508], [5.408, 5.153, 13.886], [5.55, 4.048, 9.43], [7.312, 2.404, 10.28], [0.617, 8.392, 13.243], [1.117, 7.121, 7.311], [4.431, 2.844, 12.443], [1.428, 1.684, 5.717], [7.371, 4.934, 5.47], [9.78, 4.975, 8.563], [0.556, 1.412, 11.414], [6.162, 5.963, 5.959], [6.855, 2.518, 6.322], [9.676, 9.382, 6.865], [8.59, 4.231, 7.738], [10.389, 1.69, 6.285], [5.407, 8.14, 9.457], [3.717, 4.89, 7.791], [0.492, 8.458, 6.62], [8.225, 4.308, 14.15], [9.174, 5.059, 10.067], [5.79, 2.47, 9.732], [9.77, 8.968, 13.936], [3.418, 8.962, 22.533], [3.644, 4.335, 17.043], [9.086, 3.141, 14.969], [5.66, 0.566, 16.588], [1.669, 2.561, 22.103], [1.669, 7.81, 22.101], [0.008, 4.268, 16.238], [6.921, 6.521, 22.47], [5.375, 3.269, 16.921], [3.418, 5.146, 21.003], [5.169, 7.809, 22.102], [1.404, 0.442, 16.636], [8.696, -0.085, 17.044], [3.392, 2.595, 18.265], [7.306, 2.704, 18.204], [-0.078, -0.103, 21.002], [1.618, 5.374, 16.926], [-0.033, 2.659, 17.63], [-0.083, 3.712, 22.527], [5.168, 9.277, 20.714], [1.656, 1.502, 18.21], [5.372, 1.702, 18.188], [5.236, 6.901, 18.516], [0.06, 9.499, 16.852], [7.743, 7.295, 14.894], [6.897, 8.043, 18.904], [-0.08, 6.522, 22.469], [3.42, 1.272, 22.476], [1.67, 4.026, 20.711], [6.842, 9.352, 17.271], [5.933, 0.408, 14.423], [8.671, 9.28, 20.71], [1.671, 1.299, 20.521], [8.672, 6.551, 20.515], [8.669, 2.559, 22.096], [-0.08, 8.964, 22.527], [8.776, 1.395, 18.413], [6.916, 3.71, 22.522], [5.166, 1.298, 20.515], [6.92, 1.27, 22.466], [8.663, 6.573, 18.433], [1.554, 6.715, 18.43], [5.169, 6.548, 20.518], [8.958, 5.689, 14.525], [5.167, 2.56, 22.096], [8.668, 4.029, 20.708], [8.674, 1.301, 20.514], [-0.082, 5.145, 21.001], [1.672, 6.548, 20.518], [6.919, -0.106, 21.0], [0.036, 0.209, 18.842], [3.419, 3.713, 22.529], [7.571, 1.104, 13.784], [6.918, 5.146, 21.001], [3.419, -0.105, 21.007], [10.251, 7.896, 18.127], [7.69, 7.372, 16.82], [5.24, 5.728, 16.905], [3.414, 5.376, 18.822], [6.871, 5.41, 18.887], [1.672, 9.274, 20.709], [8.67, 7.812, 22.098], [6.911, 0.285, 18.868], [3.419, 6.521, 22.473], [-0.081, 1.271, 22.473], [5.166, 4.027, 20.707], [3.357, 7.848, 19.072], [6.92, 8.962, 22.526], [6.673, 4.497, 14.787], [1.025, 4.508, 14.451], [-0.073, 5.502, 18.936], [10.025, 10.484, 14.428], [4.877, 1.902, 13.649], [6.855, 4.365, 17.271], [6.826, 9.116, 15.264], [6.426, 8.38, 12.442], [9.693, 8.216, 15.387], [4.814, 8.651, 17.299], [8.688, 4.935, 17.048], [8.226, 3.796, 10.876], [2.011, 8.488, 17.159], [9.28, 1.576, 13.856]]}, "run_times": ["melt and quench of 2 cells with the learned potential PET-MAD, 64 runs (154 atoms): 1,950 to 4,652 s each on 4 vCPUs (AMD EPYC, Intel Xeon).", "r²SCAN relaxation, 128 runs (154 atoms): 86 to 663 s each on 16 vCPUs (AMD EPYC, Intel Xeon).", "HSE06 single point, 4 runs (154 atoms): 330 to 685 s each on 16 vCPUs (AMD EPYC, Intel Xeon)."]}